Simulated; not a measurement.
{"formula": "LaCoAl4", "space_group": "Pmma", "property": "Seebeck coefficient against doping and temperature", "of": {"carriers": "electrons"}, "method": {"name": "Boltzmann equation at a constant relaxation time, on HSE06's bands with spin–orbit coupling, as our own script fitted them to its levels and r²SCAN's", "program": "The DFT code and BoltzTraP2 26.3.1", "known_error": "In our tests on five undoped semimetals at 300 K, it had the wrong sign in two, and missed the measured coefficients by 8 to 79 μV/K, while it gave another, Fe₂VAl, a false gap of about 1 eV. In later tests with the DFT code on ScAs and WSi₂, whose bands overlap by over 1 eV, it had the right signs, and missed their small coefficients by up to 7 μV/K. Our only test on a doped crystal whose bands overlap by over 0.1 eV in r²SCAN was Cu₃SbSe₄, which is really a semiconductor, and there it missed measured coefficients by up to 370 μV/K."}, "notes": ["Each mass is that of one parabolic band with as many electrons and the same conductivity or Seebeck coefficient. Those are of the electrons alone, and count the undoped crystal's own among them.", "The values without an axis are for grains of all orientations side by side.", "While one sign of carrier conducts, the coefficient depends on how the relaxation time changes with energy, and not on its length. The second set of values has scattering in proportion to the density of states, which in doped crystals missed measurements by more, nearly always falling short, and sometimes had the wrong sign. Among undoped semimetals it had the measured sign in CoSi, NbP, NbAs, TaAs and ScAs, but on r²SCAN's bands not in Fe₂VAl.", "Doping only moves the Fermi level in the static crystal's bands, which is crude at 10²¹ per cm³. Phonon drag and polarons are left out, and whether the crystal can be so doped or so heated isn't calculated."], "caution": "Some of these results are doubtful; see the notes after them.", "values": {"net_doping_per_cm3": [1e+18, 1e+19, 1e+20, 1e+21], "seebeck_coefficient_microvolt_per_K": {"300 K": [-11, -11, -15, -30], "600 K": [-15, -15, -20, -45], "900 K": [-12, -12, -16, -46]}, "seebeck_coefficient_with_scattering_by_density_of_states_microvolt_per_K": {"300 K": [35, 35, 35, 26], "600 K": [47, 48, 49, 48], "900 K": [54, 55, 56, 60]}, "seebeck_coefficient_by_axis_microvolt_per_K": {"a": {"300 K": [-18, -19, -25, -48], "600 K": [-27, -28, -35, -67], "900 K": [-28, -29, -34, -68]}, "b": {"300 K": [-17, -17, -22, -35], "600 K": [-17, -17, -24, -55], "900 K": [-8, -8, -15, -56]}, "c": {"300 K": [-2, -2, -4, -8], "600 K": [-4, -4, -5, -15], "900 K": [-1, -1, -3, -16]}}, "conductivity_over_relaxation_time_1e18_per_ohm_m_s": {"300 K": [60, 60, 61, 81], "600 K": [66, 66, 66, 81], "900 K": [73, 73, 73, 84]}, "conductivity_over_relaxation_time_by_axis_1e18_per_ohm_m_s": {"a": {"300 K": [53, 54, 55, 88], "600 K": [62, 62, 64, 88], "900 K": [72, 72, 73, 91]}, "b": {"300 K": [44, 44, 46, 66], "600 K": [50, 50, 51, 66], "900 K": [59, 59, 59, 69]}, "c": {"300 K": [82, 82, 83, 90], "600 K": [85, 85, 85, 90], "900 K": [88, 88, 88, 92]}}, "undoped_seebeck_coefficient_microvolt_per_K": {"300 K": -11, "600 K": -14, "900 K": -12}, "undoped_seebeck_coefficient_with_scattering_by_density_of_states_microvolt_per_K": {"300 K": 35, "600 K": 47, "900 K": 54}, "undoped_seebeck_coefficient_by_axis_microvolt_per_K": {"a": {"300 K": -18, "600 K": -27, "900 K": -28}, "b": {"300 K": -17, "600 K": -16, "900 K": -8}, "c": {"300 K": -2, "600 K": -4, "900 K": -1}}, "undoped_conductivity_over_relaxation_time_1e18_per_ohm_m_s": {"300 K": 60, "600 K": 66, "900 K": 73}, "undoped_conductivity_over_relaxation_time_by_axis_1e18_per_ohm_m_s": {"a": {"300 K": 53, "600 K": 62, "900 K": 72}, "b": {"300 K": 44, "600 K": 50, "900 K": 59}, "c": {"300 K": 82, "600 K": 85, "900 K": 88}}, "undoped_carriers_of_each_sign_per_cm3": {"300 K": 3.8e+20, "600 K": 4.5e+20, "900 K": 5.7e+20}, "fermi_level_above_the_conduction_band_bottom_eV": {"300 K": [0.2, 0.2, 0.21, 0.3], "600 K": [0.18, 0.18, 0.19, 0.28], "900 K": [0.15, 0.15, 0.16, 0.25]}, "conductivity_mass_in_electron_masses": {"300 K": [0.53, 0.54, 0.55, 0.63], "600 K": [0.59, 0.59, 0.6, 0.7], "900 K": [0.69, 0.69, 0.7, 0.78]}, "seebeck_mass_in_electron_masses": {"300 K": [1.6, 1.6, 1.7, 2.3], "600 K": [1.7, 1.8, 1.8, 2.2], "900 K": [1.9, 1.9, 2.0, 2.2]}, "highest_power_factor_over_relaxation_time_1e10_W_per_m_K2_s": {"300 K": 7.1, "600 K": 16, "900 K": 17}, "doping_at_that_power_factor_per_cm3": {"300 K": 1e+21, "600 K": 1e+21, "900 K": 1e+21}, "seebeck_coefficient_at_that_power_factor_microvolt_per_K": {"300 K": -30, "600 K": -45, "900 K": -46}, "overlap_of_these_bands_eV": 0.79}, "structure": {"cell": {"a": 7.663, "b": 4.037, "c": 7.017}, "sites": [["La", "2e", 0.25, 0, 0.3899], ["Co", "2e", 0.25, 0, 0.8208], ["Al", "2a", 0, 0, 0], ["Al", "2f", 0.25, 0.5, 0.0449], ["Al", "4j", 0.072, 0.5, 0.7142]], "relaxed_in": "r²SCAN", "starting_structure": "a measured one from the Crystallography Open Database"}, "ground_state": {"method": "r²SCAN", "program": "dft", "energy_above_hull_meV_per_atom": 0, "magnetic_order": "none"}, "notes_on_the_results": {"notes": ["The bands are r²SCAN's, corrected by a fit to HSE06's own levels at 54 k-points. Near the edges the fit misses a point that is left out of it by about 15 meV, on average.", "The bands have an overlap of 0.79 eV, against an overlap of 0.73 eV in r²SCAN with spin–orbit coupling. A narrow gap or an overlap can change much with the method, and these results with it. HSE06 places f bands only roughly, so these results would be unreliable if the narrow f bands of La lay near a band edge, which this calculation doesn't tell.", "Within 0.3 eV of their bottom, the conduction bands have minima at a point near k = (0, 0.5, 0.43) (2 valleys), at a point near k = (0, 0.11, 0.17) (4 valleys, 0.06 eV higher), at a point near k = (0, 0.27, 0) (2 valleys, 0.15 eV higher), at a point near k = (0.12, 0.5, 0.4) (4 valleys, 0.21 eV higher) and further off at other points. Here k is in the reciprocal axes of the conventional cell. Valleys with a barrier of under 15 meV between them count as one.", "BoltzTraP2 interpolated the bands from 765 k-points that symmetry leaves distinct, and misses further points in and around the overlap by about 7 meV.", "If the real crystal has a gap, even HSE06 may leave it too narrow or closed, since the structure was relaxed without one, which can move the bonds that set it.", "The undoped crystal's own electrons and holes change the coefficient by 10 μV/K or more up to 10²¹ per cm³ at 300 K, up to 10²¹ at 600 K and up to 10²¹ at 900 K, and the second set's often at heavier doping and lower temperature too. Those values hang on the overlap, and on giving electrons and holes the same relaxation time.", "The undoped values hang on the overlap, and the coefficient above all on the assumption that electrons and holes have the same relaxation time. At 300, 600 and 900 K the two sets disagree even in its sign, so the bands alone don't settle it.", "The highest power factor is sought among the dopings of 10¹⁷ to 10²¹ per cm³ that give the coefficient the carriers' own sign, and leave the Fermi level within 0.5 eV of the overlap. At 300, 600 and 900 K it is still rising at one of those limits. At 300, 600 and 900 K its coefficient is under 100 μV/K in size, so the carriers' own conduction of heat would leave a poor thermoelectric."]}, "run_times": {"this_property": ["r²SCAN+SOC single point with band energies, 10 runs (12 atoms, 250 k-points): from 18 s (bands at 12 k-points) to 46 s (bands at 120 k-points) on 16 vCPUs (AMD EPYC), summing to 5.8 min.", "Gaussian-process model of a hybrid's correction to the bands, 4 runs: 2 s each on 4 vCPUs (AMD EPYC), summing to 8 s.", "HSE06+SOC single point with band energies, 3 runs (12 atoms, 45 k-points, light settings): from 10 min (bands at 12 k-points) to 15 min (bands at 18 k-points) on 16 vCPUs (AMD EPYC), summing to 38 min.", "BoltzTraP2, band interpolation and Boltzmann transport (12 atoms, 15 bands, 765 irreducible k-points): 20 s on 4 vCPUs (AMD EPYC).", "BoltzTraP2, band interpolation and search for valleys (12 atoms, 15 bands, 765 irreducible k-points): 15 s on 4 vCPUs (AMD EPYC).", "Together these used 12 vCPU-hours."]}}